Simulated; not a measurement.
{"formula": "AgPdF3", "space_group": "P2_1/m", "property": "effective masses", "method": {"name": "r²SCAN without spin–orbit coupling or phonons, as the bare bands' conductivity masses, averaged over each edge's carriers at 300 K", "program": "The DFT code and BoltzTraP2 26.3.1"}, "notes": ["A carrier's mass is the harmonic mean over directions.", "The distance to the next band is the least at one k-point, among the states within 0.1 eV of the edge.", "Values are capped at 50 mₑ. A heavier mass is only rough, and the interpolation's noise can make it far too light.", "Coordinates of k are in the reciprocal axes of the conventional cell.", "The remaining notes are on the crystal's structure and ground state.", "r²SCAN puts Cu's and Ag's filled d levels too high, so such a compound's gap is typically 1 to 2 eV too narrow, and can close."], "caution": "Some of these results are doubtful; see the notes after them.", "values": {"electron_mass_mₑ": 1.9, "electron_masses_by_direction_mₑ": {"at 8° from [10−1]": 1.3, "along b": 1.6, "at 14° from [101]": 5.1}, "electron_density_of_states_mass_mₑ": 2.2, "effective_density_of_conduction_states_at_300_K_per_cm3": 8e+19, "conduction_bottom_at": "zone-boundary point k = (0.5, 0, −0.5)", "distance_to_the_next_conduction_band_eV": 0.93, "hole_mass_mₑ": 2.1, "hole_masses_by_direction_mₑ": {"along b": 0.9, "at 3° from c": 3.6, "at 3° from the normal to the bc plane": "over 50"}, "hole_density_of_states_mass_mₑ": 5.8, "effective_density_of_valence_states_at_300_K_per_cm3": 3.5e+20, "valence_top_at": "zone-boundary point k = (0.5, 0, 0)", "distance_to_the_next_valence_band_eV": 0.22}, "structure": {"cell": {"a": 4.33, "b": 6.733, "c": 4.87, "beta": 96.83}, "sites": [["Ag", "2e", 0.3366, 0.25, 0.413], ["Pd", "2a", 0, 0, 0], ["F", "2e", 0.8316, 0.25, 0.8203], ["F", "4f", 0.2878, 0.5182, 0.7202]], "relaxed_in": "r²SCAN", "starting_structure": "a calculated one from the Alexandria database"}, "ground_state": {"method": "r²SCAN", "program": "dft", "energy_above_hull_meV_per_atom": 7, "magnetic_order": "none"}, "notes_on_the_results": {"notes": ["Holes, whose edge lies at the zone-boundary point k = (0.5, 0, 0): 0.90 mₑ along b, 3.64 at 3° from c and 71 at 3° from the normal to the bc plane, with a harmonic mean of 2.15. Their density-of-states mass, with all bands and valleys, is 5.82 mₑ. At the edge's own wavevector, the next band lies 0.52 eV lower. Among the states within 0.1 eV of the edge, that vertical distance falls to about 0.22 eV.", "The gap of these bands, 0.67 eV, is well under HSE06's with spin–orbit coupling, 2.21, so their edges may be other states than the real ones, or have other shapes."], "on_the_method": {"known_error": "These bands' gap is far from HSE06's, which our tests don't cover, and a light band's mass can then be off by a factor of two or more."}}, "run_times": {"this_property": ["r²SCAN single point with band energies, 5 runs (10 atoms, 168 k-points): from 8 s (bands at 114 k-points) to 12 s (bands at 297 k-points) on 16 vCPUs (AMD EPYC), summing to 51 s.", "r²SCAN single point with band energies (10 atoms, 168 k-points, bands at 1 k-point): 9 s on 4 vCPUs (AMD EPYC).", "BoltzTraP2, band interpolation and Boltzmann transport (10 atoms, 4 bands, 626 irreducible k-points): 7 s on 4 vCPUs (AMD EPYC).", "Together these used 15 vCPU-minutes."]}}